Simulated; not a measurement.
{"formula": "YbCo6Ge6", "space_group": "P6/mmm", "property": "magnetic moments under pressure", "method": {"name": "r²SCAN, from cells of slightly less and more volume with the shape and atoms relaxed, at 0 K", "program": "dft", "known_error": "In our tests of r²SCAN on three strongly magnetic metals, the net moment's fall with pressure was within 12% of the measured one in two of them, but three times too small in YFe₂, and in 29 crystals whose d ln m/d ln V was 1 or more, another meta-GGA found no magnetic order in half, and typically differed by a factor of two in the rest."}, "notes": ["The values leave out spin–orbit coupling.", "The remaining notes are on the crystal's structure and ground state.", "r²SCAN binds trivalent Yb too weakly, by about 0.6 eV for each Yb atom beyond its usual error, and divalent YbCl₂ by 0.4, in our tests against measurement. It also puts Yb's filled 4f levels too high, which narrows the gap of a compound of divalent Yb or closes it. r²SCAN puts the magnetic metals Cr, Fe and Co too low in energy beside many of their compounds, so one that has been made can seem unstable, most of all where that element is among its competing phases.", "A non-collinear magnetic order, of which none was calculated, may be lower.", "r²SCAN can give a metal moments that are too large, or that the real one lacks, and can choose the wrong order."], "caution": "Some of these results are doubtful; see the notes after them.", "structure": {"cell": {"a": 5.063, "c": 7.847}, "sites": [["Yb", "1a", 0, 0, 0], ["Co", "6i", 0.5, 0, 0.2517], ["Ge", "2c", "1/3", "2/3", 0], ["Ge", "2d", "1/3", "2/3", 0.5], ["Ge", "2e", 0, 0, 0.3444]], "relaxed_in": "r²SCAN", "starting_structure": "a calculated one from the Materials Project"}, "values": {"log_moment_slope_with_log_volume": null, "hydrostatic_bulk_modulus_GPa": null}, "ground_state": {"method": "r²SCAN", "program": "dft", "energy_above_hull_meV_per_atom": 62, "magnetic_order": "antiferromagnetic"}, "notes_on_the_results": {"notes": ["Under pressure the cell's shape doesn't follow smoothly, so the numbers that follow may be far off, and don't count as results. With 2% less and more volume (steps of 0.02 in ln V), and the shape and atoms relaxed, in the same magnetic order, the pressure changes by −0.37 and −2.69 GPa, which is a bulk modulus of 58.0 GPa. Each 1% of volume changes a by 0.32% and c by 0.35%. The integral of the spin density's size, which is 0.55 μB per atom, changes by −53.25% when squeezed and by +7.53% when stretched. Those make no single slope, as where the spin state changes. The squeezed side alone gives a d ln m/d ln V of 26.62 and the stretched side 3.76, and neither counts as a result.", "Its elastic constants didn't settle whether the structure is mechanically stable, and these results are for it with its symmetry kept.", "The remaining notes are on the crystal's structure and ground state.", "In its magnetic order, a distortion strains the crystal by up to 1.0% and shifts atoms by up to 0.01 Å, which is averaged out in the structure that is given.", "Spin–orbit coupling takes the ground state's density of states at the Fermi level from 0.50 to 0.71 per eV per atom. So large a change may come from a sharp peak, and is then unreliable."]}, "run_times": {"this_property": ["r²SCAN relaxation in a fixed cell, 10 runs (13 atoms, 480 k-points, spin-polarised): from 5.0 min (2 steps) to 80 min (8 steps) on 16 vCPUs (AMD EPYC), summing to 4.4 h.", "r²SCAN relaxation in a fixed cell, with its SCF unconverged, 4 runs (13 atoms, 480 k-points, spin-polarised): 6.3 to 8.4 min each on 16 vCPUs (AMD EPYC), summing to 28 min.", "Together these used 78 vCPU-hours."]}}